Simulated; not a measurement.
{"formula": "Sr3Ir3Si2", "space_group": "Pnma", "property": "Mössbauer parameters", "of": {"nucleus": "193Ir"}, "method": {"name": "r²SCAN", "program": "dft", "known_error": "These runs use's own PAW data, which differ from the ground state's."}, "notes": ["Spin–orbit coupling is left out, which can move the gradients at and beside Ir. In our tests it moved some heavy elements' by next to nothing, and Bi's in Bi₂Se₃ by over half."], "values": {"sites": {"Ir1": {"isomer_shift_mm_per_s": 1.72, "quadrupole_splitting_mm_per_s": -5.16, "Vzz_1e21_V_per_m2": -32.2, "asymmetry": 0.48, "Vzz_axis": "along b"}, "Ir2": {"isomer_shift_mm_per_s": 0.94, "quadrupole_splitting_mm_per_s": -4.43, "Vzz_1e21_V_per_m2": -27.1, "asymmetry": 0.6, "Vzz_axis": "towards a neighbouring Si"}}, "mean_isomer_shift_mm_per_s": 1.2}, "structure": {"cell": {"a": 7.966, "b": 14.605, "c": 6.023}, "sites": [["Sr", "4c", 0.1738, 0.25, 0.0827], ["Sr", "8d", 0.0204, 0.1104, 0.6306], ["Ir", "4c", 0.3241, 0.25, 0.5219], ["Ir", "8d", 0.1513, 0.0396, 0.1179], ["Si", "8d", 0.1344, 0.5921, 0.8772]], "relaxed_in": "r²SCAN", "starting_structure": "a calculated one from the Alexandria database"}, "ground_state": {"method": "r²SCAN", "program": "dft", "energy_above_hull_meV_per_atom": 55, "magnetic_order": "none"}, "notes_on_the_results": {"notes": ["The parameters are for atoms at rest. Velocities are for the γ ray of 73 keV. The splitting has the sign of eQVzz, for the ground level's tabulated quadrupole moment Q of +751 mb (Stone, IAEA, INDC(NDS)-0833, 2021). A site's number counts its element's sites in the structure's order.", "By Löwdin's projections in the DFT code, Ir1's d orbitals hold 8.30 electrons, and dxy + dx²−y² − (dxz + dyz)/2 − dz² is +0.21, with z along the axis of Vzz; Ir2's d orbitals hold 8.21 electrons, and dxy + dx²−y² − (dxz + dyz)/2 − dz² is +0.20, with z along the axis of Vzz. These counts move charge from anions to cations, so they compare only between sites with like neighbours, and to about 0.03 electron. A positive imbalance makes Vzz more positive, but uneven p orbitals, which aren't counted, often outweigh it.", "The isomer shift is against Ir metal, from the density at the nucleus by a straight line that is fitted to the measured shifts of 7 sites. So few sites make the known error itself unsure, and five of them are complex ions, which we calculated in salts of our own choice."]}, "run_times": {"this_property": ["r²SCAN single point with electric field gradients (32 atoms, 168 k-points): 2.3 min on 4 vCPUs (Intel Xeon).", "r²SCAN single point with electric field gradients on a coarser k-mesh as a check (32 atoms, 80 k-points): 56 s on 4 vCPUs (Intel Xeon).", "r²SCAN single point (32 atoms, 140 k-points): 58 s on 16 vCPUs (Intel Xeon).", "Together these used 28 vCPU-minutes."]}}